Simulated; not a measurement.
{"formula": "Sr2CdSbP", "space_group": "Cmc2_1", "property": "spin–orbit splittings at the band edges", "method": {"name": "r²SCAN with spin–orbit coupling", "program": "dft", "known_error": "In our tests on 11 semiconductors with no atom heavier than tellurium, r²SCAN's split-off energies were typically 5% under the measured ones (in Carrier and Wei, arXiv:cond-mat/0403409), while its gaps are usually too narrow, and its spin splittings have had only one test against measurement (Sakano et al., arXiv:1205.3005)."}, "notes": ["The bands, and so the gap, were made self-consistent with spin–orbit coupling, with no atom moved.", "The remaining notes are on the crystal's structure and ground state.", "Without spin–orbit coupling, a narrow gap in r²SCAN+rVV10 of a compound of Sb, Te, Hg or Tl can be too wide as well as too narrow."], "caution": "Some of these results are doubtful; see the notes after them.", "values": {"r²SCAN_gap_without_the_coupling_eV": 0.79, "r²SCAN_gap_with_the_coupling_eV": 0.75, "valence_top_at": "Γ", "conduction_bottom_at": "Γ", "valence_spin_splitting_meV": 6, "valence_spin_splitting_coefficient_α_eV_Å": 0.3, "conduction_spin_splitting_meV": 0, "conduction_spin_splitting_coefficient_α_eV_Å": 0.21}, "structure": {"cell": {"a": 4.505, "b": 16.752, "c": 7.942}, "sites": [["Sr", "4a", 0, 0.0383, 0], ["Sr", "4a", 0, 0.219, 0.3808], ["Cd", "4a", 0, 0.4036, 0.1648], ["Sb", "4a", 0, 0.4273, 0.795], ["P", "4a", 0, 0.171, 0.7504]], "relaxed_in": "r²SCAN+rVV10", "starting_structure": "a calculated one, made by putting other elements into a structure from the Materials Project or the Crystallography Open Database and relaxing it with the learned potential PET-OMat"}, "ground_state": {"method": "r²SCAN+rVV10", "program": "dft", "energy_above_hull_meV_per_atom": 3, "magnetic_order": "none"}, "notes_on_the_results": {"notes": ["Without the coupling, the valence edge at Γ has three levels within 351 meV. With it, the second pair of levels there lies 263 meV lower than the first, and the third 464 meV lower. The closest fit to one threefold level has a split-off energy of 235 meV. That doesn't count as a value, since levels so far apart may be unrelated, and fit by chance.", "Without the coupling, the conduction edge isn't a threefold level that lies clear of the other bands, so it gets no split-off energy.", "Spins at the valence edge: the band's two branches lie 6.2 meV apart. The edge lies 0.012 Å⁻¹ from Γ, where time reversal makes them meet, and under 1 meV higher than the band there. Near Γ they part by 2αk, with a linear coefficient α of 0.30 eV Å along [1 0 0], 0.12 along [0 1 0], and next to nothing at right angles to both. The spins mix Rashba's pattern with Dresselhaus's. Their component along any one axis makes up at most 89% of their squared length, with each direction of k weighted by its splitting squared. Rashba's pattern makes up 19% of the spins' squared length, with the same weights.", "Spins at the conduction edge: the band's two branches lie within 1 meV of each other. Near Γ they part by 2αk, with a linear coefficient α of 0.21 eV Å along [0 1 0], 0.16 along [1 0 0], and next to nothing at right angles to both. The spins circle round the point at right angles to k, in Rashba's pattern. Their component along any one axis makes up at most 63% of their squared length, with each direction of k weighted by its splitting squared. Rashba's pattern makes up 98% of the spins' squared length, with the same weights."]}, "run_times": {"this_property": ["r²SCAN single point, 2 runs (10 atoms): 11 s (45 k-points) and 50 s (144 k-points) on 4 vCPUs (Intel Xeon).", "r²SCAN single point with band energies (10 atoms, 80 k-points, bands at 83 k-points): 13 s on 16 vCPUs (AMD EPYC).", "r²SCAN single point with band energies, 2 runs (10 atoms, 80 k-points): 17 s (bands at 7 k-points) and 20 s (bands at 9 k-points) on 4 vCPUs (Intel Xeon).", "r²SCAN+SOC single point with band energies (10 atoms, 48 k-points, with a search for the band edges over many further k-points): 38 s on 16 vCPUs (AMD EPYC).", "Together these used 20 vCPU-minutes."]}}